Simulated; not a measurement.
{"material": "A free film of α (corundum, R-3c) Al2O3 with (0001) faces, 8 layers of cations thick, at its crystal's own lattice, with 1 × (O replaced by NH) on each face of the cell", "series": ["A free film of α (corundum, R-3c) Al2O3 with (0001) faces, 8 layers of cations thick, at its crystal's own lattice, with both faces ended alike. What changes is the ending."], "method": "Plane-wave PAW DFT in VASP 6.6.1, with static nuclei and a 600 eV cutoff, on a neutral periodic film of Al16O22N2H2 with 14 Å of vacuum and a dipole correction. It was cut from the crystal's r²SCAN+rVV10 structure (indexed on a cell of 4.750, 4.750 and 12.963 Å at 90.0°, 90.0° and 120.0°), with a face of 4.750 × 4.750 Å at 60.0°. Energies are on a 3×3 k-mesh. Levels are on a 4×4 one with Γ, which can miss a band's edge, and so are HSE06's energies, as differences from r²SCAN+rVV10's. One-shot HSE06 is HSE06's energy and levels on r²SCAN+rVV10's orbitals, without self-consistency. There is no vibrational energy, substrate or electrode. The learned potential PET-MAD, with an electrostatic term of ours, relaxed 986 arrangements of a face on 3 cuts of the crystal, with the inside held, and then 51 whole films. With its steps, r²SCAN+rVV10 relaxed 1 structure. No larger cell was searched, and no other phase unless the film fell into it. Every atom was free, with no symmetry. The other functionals' values are single points on that structure and on its crystal's. By our own marks, a film keeps its phase if at most a twentieth of its middle layers' bonds break, as few are new, and as vectors they lie within 0.35 Å of the crystal's on average. A bond that moves by over 1.2 Å counts as broken.", "known_errors": ["We have no measured energy for this sort of ending.", "The crystals' ionisation energies in HSE06, one-shot or self-consistent, against 9 from photoemission on oxides and GaN: 7% off on average (our mark is 10%), and 3 are too large in size; the changes between them are 71% off (mark 50%), and 24 of 27 go the right way. This missed our marks.", "A search with twice the effort, from another seed, found a lower form, by over 0.02 J/m², in 3 of 34 films with an ending or moved ions that keep their phase. The largest gain was 0.09 J/m², or 8% of their mean surface energy.", "The records give the forms so found, but a film with no such start may have missed as much.", "With hydrogen on the faces, the levels depend on which of several nearly tied arrangements is lowest. In 33 of our first 94 watered films with several forms, those within 0.1 eV of each other differed by over 0.5 eV in the vacuum's step, and by up to 1.9 eV, or 30% of an ionisation energy.", "In PBEsol, Quantum ESPRESSO's energies for each area differ from VASP's by 1.1% on average, in 82 of our bare films.", "On average over the 27 of our bare Al2O3 films that had both, one-shot HSE06 differs from self-consistent HSE06 by 0.2% in the energy for each area, +0.06 eV (+0.8%) in the ionisation energy and -0.01 eV (-0.2%) in the gap."], "thickness_at_the_crystal's_density_nm": 1.73, "r²SCAN+rVV10_phase": "Of the 72 bonds that its middle has as cut, it has broken 0, and it has made 0 new. As vectors they lie 0.03 Å from the crystal's. The coordination there is 5.8. So it keeps its phase.", "energies": {"about": "The film's energy over that of its crystal and the gases, for the area of its two faces, so it's their mean. The cell takes up 2 NH3 and gives off 2 H2O, as free molecules at 0 K.", "surface_energy_J_per_m2": {"r²SCAN+rVV10": 3.436, "r²SCAN": 3.232, "PBEsol": 3.011, "LDA": 3.153, "one-shot HSE06": 2.97, "spread_as_percent_of_the_main_value": 14}, "the_compound's_usual_phase": "α (corundum, R-3c)", "the_film's_energy_over_that_phase's_crystal_and_the_gases_meV_per_cation": {"r²SCAN+rVV10": 523.7, "r²SCAN": 492.6, "PBEsol": 458.9, "LDA": 480.6, "one-shot HSE06": 452.7}, "coverage": "5.12 × (O replaced by NH) per nm²", "energy_of_the_change_from_the_bare_film_eV": {"for": "each (O replaced by NH)", "r²SCAN+rVV10": 1.567, "r²SCAN": 1.602, "PBEsol": 1.412, "LDA": 1.374, "one-shot HSE06": 1.494, "methods_agree_on_the_sign": "yes"}}, "r²SCAN+rVV10_stress": {"about": "The film's stress beyond its crystal's, as the mean of its two faces. It's positive where a face would shrink, and x is along the cell's first axis.", "surface_stress_N_per_m": {"xx": -8.32, "yy": -8.18, "xy": -0.29}}, "levels_eV": {"the_top's_vacuum_over_the_bottom's": {"r²SCAN+rVV10": -0.01, "r²SCAN": -0.01, "PBEsol": 0.0, "LDA": 0.0}, "about_the_edges": "Against the vacuum beside each face. The film's own edges are its last filled and first empty levels, wherever in the film they lie. The crystal's edges are those of the bulk, placed by the mean potential at the middle layers' cations, so they leave out surface states and confinement.", "the_film's_own_edges": {"r²SCAN+rVV10": {"top": {"ionisation_energy": 5.32, "electron_affinity": 0.89}, "bottom": {"ionisation_energy": 5.33, "electron_affinity": 0.89}, "gap": 4.44}, "one-shot HSE06": {"top": {"ionisation_energy": 6.09, "electron_affinity": 0.87}, "bottom": {"ionisation_energy": 6.09, "electron_affinity": 0.88}, "gap": 5.21}}, "the_crystal's_edges": {"r²SCAN+rVV10": {"top": {"ionisation_energy": 6.36, "electron_affinity": -0.83}, "bottom": {"ionisation_energy": 6.37, "electron_affinity": -0.82}, "gap": 7.19}, "one-shot HSE06": {"top": {"ionisation_energy": 7.17, "electron_affinity": -0.96}, "bottom": {"ionisation_energy": 7.18, "electron_affinity": -0.96}, "gap": 8.14}}, "change_in_the_crystal's_ionisation_energy_from_the_bare_film_as_the_faces'_mean": {"r²SCAN+rVV10": -0.4, "one-shot HSE06": -0.4, "methods_agree_on_the_sign": "yes"}}, "r²SCAN+rVV10_structure": {"about": "Coordinations are Hoppe's effective ones, with their weighted bond lengths. An anion's charge is Bader's, with its hydrogens'. A face's anions are those down to 1.2 Å under its outer layer of cations. As cut, each layer has cations at more than one height, and the spacings are between the layers' mean heights, not between single planes.", "space_group_within_0.05_A": "P1", "its_cut_leaves_two_like_faces": true, "the_crystal": {"coordination": 5.8, "bond_A": 1.899, "bader_charge_e": 2.52, "anions": ["6 O on 4 cations at 1.91 Å, -1.68 e"]}, "layers_of_cations_from_the_top": {"coordination": [4.3, 5.9, 5.8, 5.8, 5.8, 5.8, 5.9, 4.3], "bond_A": [1.805, 1.904, 1.903, 1.898, 1.898, 1.903, 1.904, 1.805], "bader_charge_e": [2.46, 2.51, 2.52, 2.52, 2.52, 2.52, 2.51, 2.46]}, "spacings_between_them_A": [2.217, 2.179, 2.151, 2.179, 2.217], "their_changes_from_the_crystal's_percent": [-20.5, 2.6, 0.9, -0.4, 0.9, 2.6, -20.5], "each_face's_anions_and_any_foreign_ones_inside": {"top": ["1 NH on 3 cations at 1.85 Å, -1.57 e", "2 O on 3 cations at 1.78 Å, -1.66 e"], "bottom": ["1 NH on 3 cations at 1.85 Å, -1.57 e", "2 O on 3 cations at 1.78 Å, -1.66 e"]}, "cell_A": [[4.75, 0.0, 0.0], [2.375, 4.113, 0.0], [0.0, 0.0, 31.1]], "fractional_positions": {"H": "0.9233 0.4913 0.7751; 0.4150 0.0747 0.2249", "N": "0.9933 0.3633 0.7475; 0.3570 0.0048 0.2525", "Al": "0.0072 0.9903 0.7466; 0.3397 0.3296 0.7158; 0.6695 0.6634 0.7062; 0.9989 0.9994 0.6457; 0.3311 0.3347 0.6319; 0.6658 0.6667 0.5774; 0.9991 0.0001 0.5615; 0.3325 0.3334 0.5077; 0.6658 0.6666 0.4923; 0.9994 0.9997 0.4385; 0.3326 0.3329 0.4226; 0.6660 0.6675 0.3681; 0.9985 0.9996 0.3543; 0.3332 0.3287 0.2938; 0.6696 0.6584 0.2842; 0.9978 0.9909 0.2534", "O": "0.3662 0.6457 0.7431; 0.6582 0.9831 0.7426; 0.3259 0.0247 0.6752; 0.6459 0.3307 0.6741; 0.0236 0.6434 0.6737; 0.6903 0.0016 0.6043; 0.3053 0.6932 0.6042; 0.0008 0.3054 0.6041; 0.9719 0.6667 0.5348; 0.6658 0.3604 0.5347; 0.3597 0.9727 0.5347; 0.3324 0.6392 0.4653; 0.0263 0.3332 0.4653; 0.6388 0.0270 0.4652; 0.3063 0.9979 0.3959; 0.9986 0.6934 0.3958; 0.6921 0.3083 0.3957; 0.6673 0.9747 0.3263; 0.9769 0.3524 0.3259; 0.3509 0.6725 0.3248; 0.6417 0.3398 0.2574; 0.0122 0.6319 0.2569"}}, "run_times": ["a crystal's r²SCAN+rVV10 relaxation in VASP, with steps from PET-MAD (10 atoms): 409 s on 8 vCPUs (AMD EPYC).", "a search of the faces with the learned potential PET-MAD, 9 runs (40 to 42 atoms): 90 to 226 s each on 16 vCPUs (AMD EPYC, Intel Xeon).", "a film's r²SCAN+rVV10 relaxation in VASP, with steps from PET-MAD, 2 runs (40 to 42 atoms): 281 to 428 s each on 16 vCPUs (AMD EPYC).", "relaxations with the learned potential PET-MAD, 2 runs (40 to 42 atoms): 29 to 47 s each on 8 vCPUs (AMD EPYC).", "a film's single points in VASP, in r²SCAN+rVV10, r²SCAN, PBEsol and the LDA, with Bader's charges by critic2, 2 runs (40 to 42 atoms): 370 to 388 s each on 16 vCPUs (AMD EPYC).", "a film's one-shot HSE06 single point in VASP, after one in r²SCAN+rVV10, 2 runs (40 to 42 atoms): 547 to 683 s each on 16 vCPUs (AMD EPYC).", "a crystal's single points in VASP, in r²SCAN+rVV10, r²SCAN, PBEsol and the LDA, with Bader's charges by critic2, 2 runs (10 atoms): 139 to 185 s each on 8 vCPUs (AMD EPYC).", "a crystal's one-shot HSE06 single point in VASP, after one in r²SCAN+rVV10 (10 atoms): 135 s on 16 vCPUs (AMD EPYC).", "a crystal's one-shot HSE06 single point in VASP, after one in r²SCAN+rVV10 (10 atoms): 212 s on 8 vCPUs (AMD EPYC).", "a molecule's r²SCAN+rVV10 relaxation in VASP, and its single points in the other functionals, 2 runs (3 to 4 atoms): 344 to 457 s each on 16 vCPUs (AMD EPYC, Intel Xeon)."]}